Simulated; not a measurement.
{"formula": "BiPO4", "space_group": "P2_1/c", "property": "point defect", "of": {"defect": "interstitial O"}, "method": {"name": "DD-RSH-CAM supercell at one k-point, with the atoms held where r²SCAN left them after a search in PBEsol, and corrected for its size", "program": "VASP 6.6.1, with our DFT code for the band gap and the permittivities, and pydefect 0.10.1 for the correction"}, "notes": ["Charges from +2 to −2 were calculated, in a supercell of 72 atoms whose images lie 9.5 Å apart. There, at one mean-value k-point, away from Γ, VASP relaxed 16 defect structures with PBEsol, and then, with r²SCAN, the best at each charge that the defect held. A relaxation stops, often at its first step in the second functional, once it is predicted to gain under 4 meV more in the first or 8 meV in the second, and that gain is counted. One that runs out of steps may have up to 50 meV left. The size correction (after Kumagai and Oba) uses a static permittivity of 21 to 72 by axis.", "Only its likeliest places were calculated, so a lower one may have been missed. Only the nearest neighbours are listed, so longer bonds may be left out.", "In our tests on nine oxides of Zn, Cd or main-group metals, DD-RSH-CAM's gap was always wider than the measured one, by 0.7 eV on average. So this gap may be too wide, and levels may lie nearer one edge or both than is given.", "The remaining notes are on the crystal's structure and ground state.", "With spin–orbit coupling a gap in r²SCAN is usually too narrow, so it needn't be nearer the real one than the gap without."], "caution": "Some of these results are doubtful; see the notes after them.", "structure": {"cell": {"a": 6.486, "b": 6.966, "c": 8.172, "beta": 126.43}, "sites": [["Bi", "4e", 0.1979, 0.1429, 0.2858], ["P", "4e", 0.315, 0.6623, 0.2018], ["O", "4e", 0.1418, 0.6577, 0.6233], ["O", "4e", 0.1814, 0.5067, 0.2393], ["O", "4e", 0.3542, 0.6014, 0.0376], ["O", "4e", 0.4072, 0.2042, 0.1155]], "relaxed_in": "r²SCAN", "starting_structure": "a calculated one from the Materials Project"}, "values": {"host_band_gap_eV": 6.49, "stable_charges": [2, 0, -2], "transition_levels": [{"charges": "+2/0", "above_valence_band_eV": 1.97, "below_conduction_band_eV": 4.51}, {"charges": "0/-2", "above_valence_band_eV": 3.65, "below_conduction_band_eV": 2.84}]}, "ground_state": {"method": "r²SCAN", "program": "our DFT code", "energy_above_hull_meV_per_atom": 0, "magnetic_order": "none"}, "notes_on_the_results": {"notes": ["VASP then ran DD-RSH-CAM on five of the defect's structures and on the perfect cell, with the atoms held. Those are the states that were stable in r²SCAN or might become so, and the hybrid hasn't tested any other charge. The valence-band top is the perfect cell's highest level, moved by r²SCAN's step from its k-point to the true top, and the gap of 6.5 eV is DD-RSH-CAM's by our DFT code. These values leave out spin–orbit coupling, which narrows the ground state's gap by 0.70 eV. DD-RSH-CAM's share of exact exchange falls from 100% at short range to 24% at long range, which is the inverse of the crystal's electronic permittivity, and is half way between at 0.3 Å.", "As the Fermi level rises through the gap, the defect's charge goes from +2 to 0, then −2. (+2/0) lies 1.97 eV above the valence-band top and 4.51 eV below the conduction-band bottom. It takes more than one electron at once (negative U), and there the charge +1 lies 0.19 eV higher. (0/−2) lies 3.65 eV above the valence-band top and 2.84 eV below the conduction-band bottom. It takes more than one electron at once (negative U), and there the charge −1 lies 0.60 eV higher.", "Counting from the valence-band top, the study from r²SCAN's energies, in HSE06's gap of 5.3 eV, has (+2/0) at 1.04 eV; (0/−2) at 2.70 eV. That puts (+2/0) 4.29 eV and (0/−2) 2.63 eV below HSE06's conduction-band bottom.", "At a charge of −2, it has 1 P at 1.72 Å and 2 Bi at 2.22 to 2.37 Å, and one O atom has moved 1.0 Å away from it. At a charge of 0, it has 1 O at 1.48 Å and 1 P at 1.59 Å. At a charge of +2, it has 2 O at 1.44 to 1.50 Å.", "At a charge of +1, DD-RSH-CAM leaves a force of 3.0 eV/Å, net of any in the perfect cell, on an atom of a localised state that misses being stable by 0.19 eV, so that state might gain up to some tenths of an eV by relaxing.", "The remaining notes are on the crystal's structure and ground state.", "Without spin–orbit coupling, a wide gap in r²SCAN of an oxide of Bi is typically within about 10% of the measured edge of absorption."], "on_the_method": {"known_error": "This sort of defect wasn't checked systematically, but donors' levels deeper than 0.1 eV were 0.4 eV from measured ones on average, and anion vacancies' 0.2 eV."}}, "run_times": {"this_property": ["Our DFT code, r²SCAN DFPT permittivity and Born charges with their ground state (24 atoms, 36 k-points, further k-points of its own for the field's response): 30 s on 4 vCPUs (AMD EPYC).", "Our DFT code, RPA@r²SCAN dielectric matrix at one q-point with its ground state (24 atoms, 2 k-points, 1,239 empty bands, 150 eV screening cutoff): 39 s on 16 vCPUs (Intel Xeon).", "Our DFT code, DD-RSH-CAM single point (24 atoms, 3×3×3 k-mesh): 77 s on 16 vCPUs (Intel Xeon).", "Our DFT code, DD-RSH-CAM's screened stand-in single point with band energies (24 atoms, 3×3×3 k-mesh, bands at 4 k-points): 2.0 min on 16 vCPUs (Intel Xeon).", "Our DFT code, r²SCAN single point (24 atoms, 36 k-points): 11 s on 4 vCPUs (AMD EPYC).", "Our DFT code, HSE06 single point with band energies (24 atoms, 3×3×3 k-mesh, bands at 4 k-points): 81 s on 16 vCPUs (Intel Xeon).", "Our DFT code, r²SCAN single point with band energies (24 atoms, 72 k-points, bands at 4 k-points): 9 s on 16 vCPUs (Intel Xeon).", "Our DFT code, r²SCAN DFPT Γ-point phonons, permittivity and Born charges with their ground state (24 atoms, 36 k-points, further k-points of its own for the field's response): 58 s on 16 vCPUs (AMD EPYC).", "pydefect, finite-size charge corrections, 19 runs: 2 to 6 s each on 4 vCPUs, summing to 56 s.", "Its runs, timed or not, include those on the perfect crystal, and the semilocal search for the defect's structures."]}}